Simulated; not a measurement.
{"material": "amorphous SiO₂/largely crystalline HfO₂ with an oxide layer of 50% Ba and 50% W", "family": "dipole layers between amorphous silica and largely crystalline hafnia", "design": {"dopant": "Ba", "codopant": "W", "share": 50}, "added_cations_1e14_per_cm2": {"Ba": 3.63, "W": 3.63}, "method": "Learned potentials made this structure. NEP89 quenched the two films, and PET-MAD relaxed them, and then, with every mass set to 25 u, melted the middle of the stack at 5000 K, held it at 3200 K for 4.5 ps, cooled it to 1400 K in 9 ps and then to 100 K, and relaxed it. r²SCAN at 500 eV (PAW, Γ point, dipole correction) then relaxed it for up to 12 steps, towards 0.12 eV/Å. Atoms tagged 0 stayed where the potentials put them, and those tagged 2 moved as one body. The undoped stacks' and crystalline oxides' values were calculated beforehand in the DFT code, with the same PAW files. A threshold shift is the vacuum step of a blank, which is the same stack with a layer of HfO₂, less this stack's.", "check_against_measurements": "This method missed its check: for six elements, differences between mean shifts were 0.32 V off, where 0.25 was allowed and predicting no change gives 0.44. That supports a large change's direction, and not its size. The other quantities are unchecked. No measured shift was compared for Ba. No measured shift was compared for W.", "limits": "There is no silicon channel, gate metal or fixed charge, and the layer was put at the interface by hand. The potentials have no explicit long-range electrostatics. PET-MAD's energies favour large dipoles more than r²SCAN's do, so it probably exaggerates differences between layers. The slab's free faces can set its gap. The melt's height is fixed by an assumed volume for each oxide, which the added thickness mostly repeats.", "note": "This is one small glass. Its step scatters from glass to glass by 0.6 to 1.2 V, depending on the layer, so only the mean of many is a prediction. A state's shares are as the DFT code divides it among the atoms, and another division would give other shares.", "zero_of_the_shifts": "The blank only adds HfO₂ to HfO₂, which should shift nothing, yet its vacuum step lies 0.26 ± 0.05 V from that of the stack with no layer, for an unknown cause. So the zero of these shifts is unsure by about that much, and those from the blank were mostly more negative than the measured ones.", "threshold_shift_of_all_cells_V": {"mean": -0.804, "standard_error": 0.086, "cells": 128, "mean_from_the_stack_with_no_layer": -0.54}, "r2SCAN": {"vacuum_step_hafnia_less_silica_eV": -0.744, "slab_gap_eV": 2.889, "highest_filled_state_shares": {"O": 0.95, "Si": 0.0, "Hf": 0.05, "Ba": 0.0, "W": 0.0}, "lowest_empty_state_shares": {"O": 0.4, "Si": 0.0, "Hf": 0.03, "Ba": 0.01, "W": 0.56}, "threshold_shift_V": -0.816, "largest_force_left_eV_per_angstrom": 0.675, "dopants": {"Ba": {"effective_coordination_number": 5.94, "oxygen_bond_angstrom": 2.738, "share_of_its_oxygens_on_Si": 0.42, "share_of_its_oxygens_on_Hf": 0.32}, "W": {"effective_coordination_number": 4.2, "oxygen_bond_angstrom": 1.824, "share_of_its_oxygens_on_Si": 0.11, "share_of_its_oxygens_on_Hf": 0.5}}, "Si_O_Si_bridges": 45, "oxygens_on_one_Si": 6, "O_O_bonds": 0}, "structure_from_the_learned_potentials": {"cell_angstrom": [10.5, 10.5, 30.0], "elements": "O O Si O O O O Si Si O O Si O O O Si O O Si Si Si O O Si O O O Si O O Si Si O O O O O Si Si O O O Si Si O O Si O O Si O O O O O O O O O Si O Si Si O O O O Si Si O O Si O Hf O Hf O Hf Hf O O Hf Hf O O O O Hf O O O O O O O Hf O Hf O Hf O Hf O O Hf O O Hf O O O Hf O Hf O O O O O Hf O O O Hf O O O O Hf Hf O Hf Hf Hf O O O Hf O O O O O Hf O O Ba O O O W O O O W O O Ba W Ba W O O Ba O O O O", "tags": "011101000101001110010010000011001100010010101110111010100001101011110111112211121121222211222112111112122111222222221111121112121221121222211222111111111111111111111111", "positions_angstrom": [[2.293, 9.936, 7.107], [7.751, 0.689, 10.083], [4.12, 7.914, 11.318], [2.717, 5.283, 10.737], [10.026, 10.475, 7.312], [3.143, 9.635, 16.952], [7.614, 9.796, 6.003], [3.198, 8.731, 6.513], [0.568, 2.601, 8.58], [4.002, 1.499, 12.513], [9.346, 1.275, 5.215], [3.901, 0.256, 11.444], [1.461, 1.271, 8.588], [9.196, 4.045, 5.347], [6.23, 2.624, 11.857], [6.359, 6.608, 9.712], [4.424, 4.2, 12.776], [6.15, 9.936, 8.159], [1.002, 10.329, 8.007], [7.392, 2.302, 12.947], [3.392, 6.002, 7.389], [3.493, 7.612, 7.665], [7.475, 3.427, 14.116], [0.441, 7.893, 5.712], [5.853, 1.203, 6.197], [0.282, 7.858, 7.354], [1.754, 5.787, 7.455], [6.083, 5.442, 6.654], [7.77, 7.09, 10.196], [5.076, 0.354, 10.362], [0.398, 6.431, 8.164], [9.341, 2.633, 6.136], [5.809, 5.374, 10.763], [3.945, 3.048, 10.414], [2.081, 8.043, 5.44], [0.166, 2.857, 7.038], [4.703, 9.292, 6.031], [3.051, 4.16, 9.639], [6.062, 10.117, 6.542], [10.09, 9.16, 5.131], [1.109, 7.561, 15.12], [6.029, 2.026, 8.658], [5.301, 5.525, 12.296], [9.2, 10.286, 5.907], [0.815, 9.452, 9.385], [1.566, 3.671, 9.231], [0.945, 10.026, 10.908], [9.614, 5.577, 7.569], [10.242, 0.619, 11.059], [4.639, 2.859, 11.868], [9.699, 2.556, 9.486], [6.267, 6.156, 8.097], [4.365, 6.823, 12.496], [4.55, 5.86, 6.188], [2.382, 0.318, 10.965], [10.116, 6.56, 5.2], [7.469, 5.895, 5.881], [5.995, 3.833, 6.658], [8.076, 2.392, 7.116], [6.292, 0.58, 9.331], [4.15, 9.326, 12.174], [9.087, 5.544, 5.992], [9.049, 1.558, 10.587], [3.85, 4.76, 8.358], [0.735, 9.136, 12.207], [2.612, 7.792, 10.758], [5.19, 7.758, 10.121], [1.636, 6.497, 10.95], [6.465, 2.39, 7.14], [8.717, 2.383, 11.983], [0.518, 6.528, 9.742], [7.677, 5.055, 14.26], [10.265, 7.114, 20.544], [8.235, 0.756, 20.761], [4.726, 0.43, 22.859], [8.218, 1.692, 24.438], [10.004, 9.757, 21.179], [1.161, 5.745, 20.744], [2.911, 3.163, 19.435], [6.464, 2.843, 24.867], [5.605, 7.136, 19.558], [4.464, 0.503, 17.381], [9.964, 4.278, 23.336], [8.173, 2.413, 19.345], [4.725, 5.68, 22.854], [9.971, 0.402, 24.812], [1.215, 0.436, 22.855], [4.72, 6.94, 24.436], [10.019, 1.713, 20.914], [6.406, 1.729, 21.027], [9.974, 8.093, 24.865], [8.221, 8.408, 23.052], [4.723, 8.407, 23.047], [6.408, 9.688, 21.004], [9.179, 5.008, 18.846], [4.719, 1.692, 24.438], [1.366, 2.057, 15.032], [4.608, 5.812, 20.651], [4.863, 1.821, 19.014], [6.34, 3.241, 19.613], [4.493, 9.677, 19.14], [1.216, 1.693, 24.437], [8.012, 7.412, 18.213], [1.215, 3.16, 23.046], [1.217, 6.943, 24.432], [2.985, 9.832, 21.286], [10.262, 2.972, 17.265], [10.098, 3.207, 19.481], [6.475, 0.402, 24.81], [4.718, 3.154, 23.044], [2.968, 5.65, 24.798], [9.971, 9.53, 23.339], [8.214, 5.686, 22.855], [2.967, 4.273, 23.333], [8.216, 3.159, 23.048], [1.21, 5.683, 22.852], [3.011, 1.808, 20.894], [2.967, 4.513, 21.184], [9.841, 5.939, 16.558], [10.005, 8.622, 19.422], [4.487, 4.435, 19.071], [2.968, 8.09, 24.864], [1.215, 1.886, 19.09], [4.657, 0.502, 20.8], [10.253, 4.331, 21.168], [6.469, 5.651, 24.811], [6.836, 4.607, 18.02], [6.468, 8.092, 24.869], [2.734, 8.378, 18.579], [6.474, 9.526, 23.341], [8.226, 0.435, 22.857], [1.284, 0.543, 20.785], [6.473, 8.836, 19.094], [6.467, 4.277, 23.338], [6.212, 4.529, 21.092], [9.966, 2.844, 24.865], [2.968, 0.401, 24.806], [8.22, 6.94, 24.44], [2.967, 2.842, 24.863], [2.977, 2.269, 17.317], [8.315, 9.817, 19.258], [1.22, 8.41, 23.042], [9.965, 5.652, 24.808], [2.971, 9.526, 23.338], [6.233, 9.864, 17.286], [0.854, 6.259, 12.287], [4.546, 4.878, 16.404], [8.386, 0.738, 16.166], [1.38, 4.485, 19.104], [1.284, 9.621, 19.315], [1.187, 6.473, 16.46], [0.759, 7.618, 18.015], [1.81, 4.926, 15.79], [5.298, 1.013, 15.65], [6.997, 0.057, 15.44], [7.332, 8.942, 14.877], [6.471, 5.735, 13.391], [1.96, 9.905, 14.384], [1.127, 1.909, 16.799], [9.039, 7.671, 12.28], [8.236, 5.74, 17.556], [7.184, 0.882, 13.672], [2.863, 6.961, 20.109], [0.58, 4.067, 13.386], [7.352, 5.517, 15.797], [0.658, 0.247, 16.835], [2.942, 6.832, 17.184], [9.087, 5.496, 13.736]]}, "structure_after_r2SCAN": {"cell_angstrom": [10.5, 10.5, 30.0], "elements": "O O Si O O O O Si Si O O Si O O O Si O O Si Si Si O O Si O O O Si O O Si Si O O O O O Si Si O O O Si Si O O Si O O Si O O O O O O O O O Si O Si Si O O O O Si Si O O Si O Hf O Hf O Hf Hf O O Hf Hf O O O O Hf O O O O O O O Hf O Hf O Hf O Hf O O Hf O O Hf O O O Hf O Hf O O O O O Hf O O O Hf O O O O Hf Hf O Hf Hf Hf O O O Hf O O O O O Hf O O Ba O O O W O O O W O O Ba W Ba W O O Ba O O O O", "tags": "011101000101001110010010000011001100010010101110111010100001101011110111112211121121222211222112111112122111222222221111121112121221121222211222111111111111111111111111", "positions_angstrom": [[2.293, 9.936, 7.107], [7.76, 0.64, 10.025], [4.242, 7.865, 11.315], [2.757, 5.239, 10.748], [10.026, 10.475, 7.312], [3.632, 8.387, 16.542], [7.614, 9.796, 6.003], [3.198, 8.731, 6.513], [0.568, 2.601, 8.58], [4.029, 1.482, 12.488], [9.346, 1.275, 5.215], [3.906, 0.181, 11.498], [1.461, 1.271, 8.588], [9.196, 4.045, 5.347], [6.273, 2.427, 11.705], [6.428, 6.587, 9.674], [4.573, 4.1, 12.707], [6.15, 9.936, 8.159], [1.002, 10.329, 8.007], [7.426, 2.031, 12.794], [3.392, 6.002, 7.389], [3.493, 7.612, 7.665], [7.313, 3.118, 14.014], [0.441, 7.893, 5.712], [5.853, 1.203, 6.197], [0.282, 7.858, 7.354], [1.754, 5.787, 7.455], [6.083, 5.442, 6.654], [7.856, 7.069, 10.061], [5.046, 0.307, 10.356], [0.398, 6.431, 8.164], [9.341, 2.633, 6.136], [5.908, 5.334, 10.706], [3.946, 3.002, 10.358], [2.081, 8.043, 5.44], [0.166, 2.857, 7.038], [4.703, 9.292, 6.031], [3.055, 4.137, 9.623], [6.062, 10.117, 6.542], [10.09, 9.16, 5.131], [1.77, 5.862, 15.029], [6.029, 2.026, 8.658], [5.44, 5.438, 12.254], [9.2, 10.286, 5.907], [0.882, 9.398, 9.336], [1.561, 3.675, 9.231], [0.94, 9.931, 10.874], [9.614, 5.577, 7.569], [10.28, 0.552, 10.964], [4.706, 2.767, 11.764], [9.695, 2.529, 9.454], [6.267, 6.156, 8.097], [4.518, 6.75, 12.474], [4.55, 5.86, 6.188], [2.388, 0.177, 11.034], [10.116, 6.56, 5.2], [7.469, 5.895, 5.881], [5.995, 3.833, 6.658], [8.076, 2.392, 7.116], [6.271, 0.571, 9.336], [4.245, 9.25, 12.208], [9.087, 5.544, 5.992], [9.076, 1.482, 10.525], [3.85, 4.76, 8.358], [0.627, 8.915, 12.033], [2.728, 7.743, 10.776], [5.283, 7.734, 10.106], [1.706, 6.481, 10.954], [6.465, 2.39, 7.14], [8.761, 2.29, 11.915], [0.567, 6.5, 9.756], [7.83, 4.703, 14.061], [10.719, 6.002, 20.271], [8.742, -0.377, 20.269], [5.26, -0.747, 22.341], [8.752, 0.515, 23.92], [10.498, 8.636, 20.69], [1.66, 4.679, 20.25], [3.406, 2.067, 18.988], [6.998, 1.666, 24.349], [6.157, 6.034, 19.057], [4.854, -0.607, 16.933], [10.498, 3.101, 22.818], [8.687, 1.248, 18.881], [5.259, 4.503, 22.336], [10.505, -0.776, 24.294], [1.749, -0.742, 22.336], [5.254, 5.762, 23.917], [10.522, 0.58, 20.451], [6.898, 0.586, 20.515], [10.508, 6.916, 24.347], [8.755, 7.231, 22.534], [5.257, 7.23, 22.528], [6.94, 8.535, 20.488], [9.529, 3.889, 18.662], [5.253, 0.515, 23.92], [1.661, 1.158, 14.415], [5.16, 4.677, 20.133], [5.304, 0.712, 18.537], [6.862, 2.102, 19.089], [5.036, 8.562, 18.647], [1.75, 0.516, 23.919], [8.659, 6.355, 17.956], [1.749, 1.982, 22.527], [1.751, 5.766, 23.914], [3.494, 8.645, 20.709], [10.695, 1.907, 16.853], [10.563, 2.076, 19.012], [7.009, -0.775, 24.292], [5.252, 1.977, 22.525], [3.502, 4.473, 24.279], [10.505, 8.353, 22.82], [8.748, 4.508, 22.337], [3.501, 3.096, 22.815], [8.75, 1.981, 22.529], [1.744, 4.506, 22.334], [3.532, 0.659, 20.427], [3.476, 3.356, 20.65], [10.313, 4.591, 16.315], [10.449, 7.429, 19.043], [5.029, 3.304, 18.57], [3.502, 6.913, 24.345], [1.74, 0.861, 18.675], [5.166, -0.619, 20.304], [10.883, 3.165, 20.684], [7.003, 4.473, 24.293], [7.432, 3.311, 17.41], [7.002, 6.915, 24.35], [3.284, 7.305, 18.301], [7.008, 8.348, 22.823], [8.76, -0.742, 22.338], [1.772, -0.561, 20.266], [7.02, 7.749, 18.572], [7.001, 3.1, 22.82], [6.756, 3.377, 20.566], [10.5, 1.667, 24.347], [3.502, -0.776, 24.287], [8.754, 5.763, 23.921], [3.501, 1.665, 24.345], [3.442, 1.094, 16.805], [8.831, 8.753, 18.74], [1.754, 7.233, 22.523], [10.499, 4.474, 24.289], [3.505, 8.349, 22.82], [6.716, 8.92, 16.722], [1.046, 6.297, 12.371], [5.176, 3.245, 15.864], [8.812, 0.086, 15.76], [1.881, 3.531, 18.501], [1.72, 8.51, 18.785], [1.911, 4.973, 16.534], [1.3, 6.286, 17.842], [2.323, 3.358, 15.835], [5.724, 0.358, 15.405], [7.406, -0.564, 15.05], [7.809, 8.472, 14.151], [6.678, 5.566, 13.276], [1.995, 8.396, 14.163], [1.611, 1.014, 16.164], [9.055, 7.333, 12.156], [8.766, 4.649, 17.256], [7.348, 0.564, 13.412], [3.422, 5.854, 19.785], [0.949, 3.837, 13.304], [7.69, 5.071, 15.632], [1.249, -0.689, 16.257], [3.572, 5.521, 17.043], [9.228, 4.904, 13.396]]}, "run_times": ["melt and quench of 2 cells with the learned potential PET-MAD, 64 runs (168 atoms): 2,217 to 6,016 s each on 4 vCPUs (AMD EPYC, Intel Xeon).", "r²SCAN relaxation, 128 runs (168 atoms): 144 to 1,282 s each on 16 vCPUs (AMD EPYC, Intel Xeon).", "HSE06 single point, 4 runs (168 atoms): 447 to 1,241 s each on 16 vCPUs (AMD EPYC, Intel Xeon)."]}